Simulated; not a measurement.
{"formula": "SrGeSe2", "space_group": "Pmn2_1", "property": "Bader charges", "method": {"name": "r²SCAN+rVV10, with Bader's analysis of the density", "program": "our DFT code", "known_error": "In our tests on over 100 crystals, our DFT code's and VASP's mean charges of an element differed by 0.01 e in the median, and by about 0.3 e at most, in perchlorates, where our DFT code's match a calculation with all the electrons."}, "notes": ["Sites are numbered by element in the order of the structure's list, and are given only where an element's atoms differ by 0.05 e or more.", "A Bader charge is not an oxidation state: in a salt it's usually smaller, and in an alloy it also counts how the atoms share the space.", "Our own script averages the atoms' charges, and gives any maximum of the density on a bond between two like atoms of a non-metal or metalloid to those atoms.", "The remaining notes are on the crystal's structure and ground state.", "The gap in r²SCAN+rVV10 is typically 20 to 30% too narrow, by our tests."], "structure": {"cell": {"a": 4.151, "b": 11.959, "c": 4.4}, "sites": [["Sr", "2a", 0, 0.1334, 0], ["Ge", "2a", 0, 0.6182, -0.0122], ["Se", "2a", 0, 0.3912, 0.8638], ["Se", "2a", 0, 0.8696, 0.002]], "relaxed_in": "r²SCAN+rVV10", "starting_structure": "a calculated one from the Open Quantum Materials Database"}, "values": {"mean_charges_e": {"Sr": 1.49, "Ge": 0.71, "Se": -1.1}, "charges_of_unlike_sites_e": {"Se1": -0.82, "Se2": -1.38}, "mean_basin_volumes_Å3": {"Sr": 19.0, "Ge": 21.3, "Se": 34.5}}, "ground_state": {"method": "r²SCAN+rVV10", "program": "our DFT code", "energy_above_hull_meV_per_atom": 114, "magnetic_order": "none"}, "notes_on_the_results": {"notes": ["The remaining notes are on the crystal's structure and ground state.", "Another structure of this formula, one from OQMD in space group Pmc2_1, lies 72 meV per atom below the crystal."]}, "run_times": {"this_property": ["Our DFT code, r²SCAN+rVV10 single point with Bader charges (8 atoms, 196 k-points): 37 s on 4 vCPUs (Intel Xeon)."]}}